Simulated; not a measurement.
{"formula": "HfTi3Fe4", "space_group": "P4/mmm", "property": "magnetic ground state among collinear orders", "method": {"name": "r²SCAN", "program": "dft", "known_error": "On metals of V to Ni other than oxides and halides in our tests, it told rightly whether a magnet has a net moment or is an antiferromagnet in 82 of 96, made strong magnets' net moments 14% too large on average, and gave moments to 13 of 22 that have no magnetic order. Its competing phases and elements may have used any of our builds. Put on one zero, their energies agreed within 0.13 meV per atom in nine of ten, but about one magnetic run in fifty ended in another state."}, "notes": ["The values leave out spin–orbit coupling.", "r²SCAN puts the magnetic metals Cr, Fe and Co too low in energy beside many of their compounds, so one that has been made can seem unstable, most of all where that element is among its competing phases."], "structure": {"cell": {"a": 4.225, "c": 5.978}, "sites": [["Hf", "1a", 0, 0, 0], ["Ti", "1b", 0, 0, 0.5], ["Ti", "1c", 0.5, 0.5, 0], ["Ti", "1d", 0.5, 0.5, 0.5], ["Fe", "4i", 0, 0.5, 0.2576]], "relaxed_in": "r²SCAN", "starting_structure": "a calculated one from the Alexandria database"}, "values": {"magnetic_order": "none", "kind_of_order_is_decided_in_this_method": true, "net_moment_μB_per_formula_unit": 0.0}, "ground_state": {"method": "r²SCAN", "program": "dft", "energy_above_hull_meV_per_atom": 47}, "notes_on_the_results": {"notes": ["No lower state came from starting with parallel or opposed spins."]}}